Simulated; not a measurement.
{"formula": "MoN2F5", "space_group": "Immm", "property": "electric field gradients and quadrupole couplings", "method": {"name": "r²SCAN+U+rVV10 (U = 2.7 eV on Mo)", "program": "dft", "known_error": "In our tests on 74 crystals, none a known magnet or with a U, 83 quadrupole couplings lay typically 10% from the measured ones, but small ones can be far off, and in four salts with nearly degenerate d orbitals Fe's Mössbauer splittings were mostly 1.6 to 3 times too large."}, "notes": ["The gradients are for atoms at rest. Vzz is the tensor's principal value of largest size. A coupling is the size of eQVzz/h, for the isotope's tabulated quadrupole moment Q (Stone, IAEA, INDC(NDS)-0833, 2021). A site's number counts its element's sites in the structure's order.", "The gradients are those of the magnetic state, whose order, uneven filling of the orbitals or slight distortion can give a site a gradient or an asymmetry that the structure's symmetry forbids. Where it makes a site's atoms differ, the largest is given. An NQR line leaves out the hyperfine field of that order, which would split it.", "The remaining notes are on the crystal's structure and ground state.", "r²SCAN+U+rVV10 can choose the wrong magnetic order, or give one to a crystal that really has none.", "A U can give moments to a compound with one d electron that really has none, as it does the metal SrVO₃, and VO₂, whose ions really pair."], "caution": "The crystal's structure or ground state is in some doubt; see the notes after the results.", "structure": {"cell": {"a": 4.015, "b": 7.359, "c": 8.681}, "sites": [["Mo", "2a", 0, 0, 0], ["N", "4h", 0, 0.0743, 0.5], ["F", "2b", 0, 0.5, 0.5], ["F", "8l", 0, 0.1715, 0.1548]], "relaxed_in": "r²SCAN+U+rVV10 (U = 2.7 eV on Mo)", "starting_structure": "a calculated one from the Alexandria database"}, "values": {"sites": {"Mo": {"Vzz_1e21_V_per_m2": -20.7, "asymmetry": 0.73, "isotope": "95Mo", "quadrupole_coupling_size_MHz": 11.0, "highest_NQR_line_MHz": 3.05}, "N": {"Vzz_1e21_V_per_m2": -11.4, "asymmetry": 0.01, "Vzz_axis": "along b (towards a neighbouring N)", "isotope": "14N", "quadrupole_coupling_size_MHz": 5.65, "highest_NQR_line_MHz": 4.26}, "F1": {"Vzz_1e21_V_per_m2": 15.7, "asymmetry": 0.32}, "F2": {"Vzz_1e21_V_per_m2": 4.79, "asymmetry": 0.1}}}, "ground_state": {"method": "r²SCAN+U+rVV10", "program": "dft", "energy_above_hull_meV_per_atom": 50, "magnetic_order": "antiferromagnetic"}, "notes_on_the_results": {"notes": ["By Löwdin's projections, N's p orbital along the axis of Vzz holds 1.36 electrons, and the two across it 0.99 each on average. These counts move charge from anions to cations, so they compare only between sites with like neighbours, and to about 0.03 electron. In our tests such counts followed large changes of a gradient, but not always those of about 10%.", "The remaining notes are on the crystal's structure and ground state.", "The electrons with a U may settle in several states, and this is the lowest that a search found in this cell.", "The gap in r²SCAN+U+rVV10 may be too narrow, but a U on Mo or W can also open a gap in a crystal that is really a metal."]}, "run_times": {"this_property": ["r²SCAN+U+rVV10 single point with electric field gradients (16 atoms, 180 k-points, spin-polarised): 21 s on 16 vCPUs (AMD EPYC).", "r²SCAN+U+rVV10 single point (16 atoms, 180 k-points, spin-polarised): 24 s on 16 vCPUs (AMD EPYC).", "Together these used 12 vCPU-minutes."]}}